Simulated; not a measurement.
{"formula": "Ba2Cd2O2TeSe", "space_group": "P3m1", "property": "spin–orbit splittings at the band edges", "method": {"name": "r²SCAN with spin–orbit coupling", "program": "dft", "known_error": "In our tests on 11 semiconductors with no atom heavier than tellurium, r²SCAN's split-off energies were typically 5% under the measured ones (in Carrier and Wei, arXiv:cond-mat/0403409), while its gaps are usually too narrow, and its spin splittings have had only one test against measurement (Sakano et al., arXiv:1205.3005)."}, "notes": ["The bands, and so the gap, were made self-consistent with spin–orbit coupling, with no atom moved.", "The remaining notes are on the crystal's structure and ground state.", "The gap of an oxide of Zn, Cd, In or tetravalent Sn in r²SCAN+rVV10 is often half the real one.", "With spin–orbit coupling a gap in r²SCAN+rVV10 is usually too narrow, so it needn't be nearer the real one than the gap without."], "values": {"r²SCAN_gap_without_the_coupling_eV": 1.37, "r²SCAN_gap_with_the_coupling_eV": 1.11, "valence_top_at": "Γ", "conduction_bottom_at": "Γ", "valence_spin_splitting_meV": 0, "valence_spin_splitting_coefficient_α_eV_Å": "under 0.05", "conduction_spin_splitting_meV": 0, "conduction_spin_splitting_coefficient_α_eV_Å": 0.18}, "structure": {"cell": {"a": 4.367, "c": 12.776}, "sites": [["Ba", "1a", 0, 0, 0], ["Ba", "1b", "1/3", "2/3", 0.4806], ["Cd", "1c", "2/3", "1/3", 0.2657], ["Cd", "1c", "2/3", "1/3", 0.7859], ["O", "1c", "2/3", "1/3", 0.4317], ["O", "1c", "2/3", "1/3", 0.9519], ["Te", "1a", 0, 0, 0.6909], ["Se", "1b", "1/3", "2/3", 0.1919]], "relaxed_in": "r²SCAN+rVV10", "starting_structure": "a calculated one from the Open Quantum Materials Database"}, "ground_state": {"method": "r²SCAN+rVV10", "program": "dft", "energy_above_hull_meV_per_atom": 4, "magnetic_order": "none"}, "notes_on_the_results": {"notes": ["Without the coupling, neither edge is a threefold level that lies clear of the other bands, so no split-off energy is given.", "Spins at the valence edge: the band's two branches lie within 1 meV of each other. Near Γ they have no splitting that is linear in k, or one with a coefficient under 0.05 eV Å.", "Spins at the conduction edge: the band's two branches lie within 1 meV of each other. Near Γ they part by 2αk, with a linear coefficient α of 0.18 eV Å across [0 0 1] and next to nothing along it. The spins circle round the point at right angles to k, in Rashba's pattern. Their component along any one axis makes up at most 50% of their squared length, with each direction of k weighted by its splitting squared. Rashba's pattern makes up 100% of the spins' squared length, with the same weights."]}, "run_times": {"this_property": ["r²SCAN single point, 2 runs (8 atoms): 17 s (54 k-points) and 21 s (225 k-points) on 4 vCPUs (Intel Xeon).", "r²SCAN single point with band energies, 2 runs (8 atoms, 54 k-points): 18 s (bands at 4 k-points) and 28 s (bands at 57 k-points) on 4 vCPUs (Intel Xeon).", "r²SCAN+SOC single point with band energies (8 atoms, 54 k-points, with a search for the band edges over many further k-points): 26 s on 16 vCPUs (AMD EPYC).", "Together these used 13 vCPU-minutes."]}}